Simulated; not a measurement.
{"formula": "Sc5Co4Sn", "space_group": "P4/mmm", "property": "Bader charges", "method": {"name": "r²SCAN, with Bader's analysis of the density", "program": "our DFT code", "known_error": "In our tests on over 100 crystals, our DFT code's and VASP's mean charges of an element differed by 0.01 e in the median, and by about 0.3 e at most, in perchlorates, where our DFT code's match a calculation with all the electrons."}, "notes": ["Sites are numbered by element in the order of the structure's list, and are given only where an element's atoms differ by 0.05 e or more.", "A Bader charge is not an oxidation state: in a salt it's usually smaller, and in an alloy it also counts how the atoms share the space.", "Our own script averages the atoms' charges, and gives any maximum of the density on a bond between two like atoms of a non-metal or metalloid to those atoms.", "Electrons between the atoms, as in an electride, count as an atom's unless the density has a maximum there.", "The values leave out spin–orbit coupling.", "The remaining notes are on the crystal's structure and ground state.", "r²SCAN puts the magnetic metals Cr, Fe and Co too low in energy beside many of their compounds, so one that has been made can seem unstable, most of all where that element is among its competing phases.", "r²SCAN can give a metal moments that are too large, or that the real one lacks, and can choose the wrong order."], "values": {"mean_charges_e": {"Sc": 1.41, "Co": -1.48, "Sn": -1.14}, "charges_of_unlike_sites_e": {"Sc1": 1.44, "Sc2": 1.44, "Sc3": 1.37}, "mean_basin_volumes_Å3": {"Sc": 11.2, "Co": 21.2, "Sn": 29.1}}, "structure": {"cell": {"a": 3.204, "c": 16.566}, "sites": [["Sc", "1a", 0, 0, 0], ["Sc", "2g", 0, 0, 0.1873], ["Sc", "2g", 0, 0, 0.3732], ["Co", "2h", 0.5, 0.5, 0.0945], ["Co", "2h", 0.5, 0.5, 0.2861], ["Sn", "1d", 0.5, 0.5, 0.5]], "relaxed_in": "r²SCAN", "starting_structure": "a calculated one from the Alexandria database"}, "ground_state": {"method": "r²SCAN", "program": "our DFT code", "energy_above_hull_meV_per_atom": 50, "magnetic_order": "ferromagnetic"}, "run_times": {"this_property": ["Our DFT code, r²SCAN single point with Bader charges (10 atoms, 484 k-points, spin-polarised): 91 s on 4 vCPUs (AMD EPYC)."]}}